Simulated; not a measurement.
{"formula": "Ca3Pd7Ge4", "space_group": "C2/m", "property": "orbital make-up of the electronic states", "method": {"name": "r²SCAN, with Löwdin's projections of the states", "program": "our DFT code", "known_error": "In our tests on 61 crystals, our DFT code and VASP agreed within 0.05 eV on a centre and 1 point on a share nine times in ten, but another choice of orbitals often changes a share by 10 to 60% of itself, and typically moves a centre by 0.1 eV, or by 0.3 for an early metal's d and 0.7 for a metal's p."}, "notes": ["Our DFT code projects the states on free atoms' orbitals, made orthogonal by Löwdin's method, and our own script averages over energy, so counts and shares are approximate.", "A shell's centre is the mean energy of the middle 80% of its filled states, over all its element's atoms, and its marks are the means around their 10% and 90% points. Its count includes its share of the bonds, so a formally empty shell has one too.", "Energies are from the Fermi level, and states are counted down to −12 eV, or −17 for Ge 4s and Ge 4p. A shell may have gaps between its marks, so its centre is a mean and needn't be a level. Weight in a distant band can pull a mark far out, and the centre too.", "Densities of states are of both spins, and are converged to about 5%, except beside narrow peaks and in dips. Those at the Fermi level are averaged over about 0.1 eV, so beside a steep edge they take in its tail.", "The rest of the states lies in shells that aren't named, such as most elements' outer s, or in no orbital, as between the atoms. Most metals' empty p shells aren't projected on, so their neighbours' counts and shares take in part of that weight.", "The empty d shell of Ca is projected on for the shares, and not for the counts.", "The d shell of Ca is wide enough to take in part of the neighbours' states, so its weight at the Fermi level can be too high."], "values": {"filled_shells": {"Pd 4d": {"electrons_per_atom": 9.4, "centre_eV": -3.34, "lower_mark_eV": -4.9, "upper_mark_eV": -1.9}, "Ge 4s": {"electrons_per_atom": 1.5, "centre_eV": -9.0, "lower_mark_eV": -10.1, "upper_mark_eV": -2.5}, "Ge 4p": {"electrons_per_atom": 3.1, "centre_eV": -3.32, "lower_mark_eV": -5.4, "upper_mark_eV": -0.5}}, "states_at_the_fermi_level_per_eV_per_atom": 0.46, "mean_states_per_eV_per_atom_in_ranges_from_the_fermi_level": {"−1.5 to 0 eV": 0.41, "−0.3 to 0 eV": 0.45, "0 to 0.3 eV": 0.49, "0 to 1.5 eV": 0.43}, "shares_at_the_fermi_level_percent": {"Ge 4p": 41, "Pd 4d": 30, "Ca 3d": 14, "Ge 4s": 3, "the rest": 13}, "states_at_the_fermi_level_per_eV_per_atom_of_its_element": {"Ca 3d": 0.3, "Pd 4d": 0.27, "Ge 4s": 0.043, "Ge 4p": 0.66}}, "structure": {"cell": {"a": 15.736, "b": 4.103, "c": 9.519, "beta": 125.29}, "sites": [["Ca", "2a", 0, 0, 0], ["Ca", "4i", 0.3302, 0, 0.3354], ["Pd", "2c", 0, 0, 0.5], ["Pd", "4i", 0.1683, 0, 0.4228], ["Pd", "4i", 0.3054, 0, 0.9628], ["Pd", "4i", 0.4924, 0, 0.7228], ["Ge", "4i", 0.1116, 0, 0.8309], ["Ge", "4i", 0.3348, 0, 0.728]], "relaxed_in": "r²SCAN", "starting_structure": "a calculated one from the Alexandria database"}, "ground_state": {"method": "r²SCAN", "program": "our DFT code", "energy_above_hull_meV_per_atom": 21, "magnetic_order": "none"}, "notes_on_the_results": {"notes": ["Within 1.5 eV of the Fermi level the density of states, per eV and atom and averaged over about 0.1 eV, is highest (0.54) at the lower end of that range. Within 1.5 eV of the Fermi level it is lowest (0.28) at −0.80 eV."]}, "run_times": {"this_property": ["Our DFT code, r²SCAN single point with density of states, 2 runs (14 atoms, 10×10×10 k-mesh, 17×17×17 k-mesh for the density of states): 3.6 to 4.3 min each on 16 vCPUs (AMD EPYC).", "Of these, the runs added for the analysis of the shells (methods run: r²SCAN) used 69 vCPU-minutes.", "Of these, the runs added for the analysis of the Fermi level (methods run: r²SCAN) used 58 vCPU-minutes.", "A calculation may also rest on runs that weren't added for it."]}}